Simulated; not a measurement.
{"formula": "Rb3CuHg2Cl8", "space_group": "P-3m1", "property": "relaxed structure and formation energy", "method": {"name": "r²SCAN+rVV10", "program": "dft"}, "notes": ["A learned potential took the relaxation's first steps, and DFT finished it. No distortion of lower symmetry was looked for, except any that an order of spins or orbitals brings, so the crystal may be unstable against one.", "The values with spin–orbit coupling rest on a further run, with no atom moved. All the others leave it out.", "The hull is built from a list of measured and predicted phases of these elements, in the same method. Most of those were relaxed by a learned potential and then loosely by DFT, which in a few left the potential's cell as it was.", "In our tests the cohesive energies of 22 transition metals missed by 0.4 eV per atom on average, and a compound carries its elements' errors in proportion.", "A label such as Rb1 counts that element's sites, in the structure's order.", "The formation energy is relative to bcc Rb, fcc Cu, solid Hg and Cl₂ molecules.", "Our list of phases has no other structure of this formula, so none was compared.", "r²SCAN binds monovalent Cu in halides too weakly against divalent Cu and the metal, by 0.3 to 0.5 eV for each Cu atom in our tests against measurement. So it makes the real CuCl, CuBr and CuI unstable, and halides with less Cu too stable.", "r²SCAN+rVV10 puts Cu's and Ag's filled d levels too high, so such a compound's gap is typically 1 to 2 eV too narrow, and can close."], "caution": "Some of these results are doubtful; see the notes after them.", "structure": {"cell": {"a": 7.081, "c": 9.374}, "sites": [["Rb", "1a", 0, 0, 0], ["Rb", "2d", "1/3", "2/3", 0.3972], ["Cu", "1b", 0, 0, 0.5], ["Hg", "2d", "1/3", "2/3", 0.81], ["Cl", "2d", "1/3", "2/3", 0.0664], ["Cl", "6i", 0.1564, 0.8436, 0.6659]], "relaxed_in": "r²SCAN+rVV10", "before_relaxation": {"source": "a calculated one from the Alexandria database", "space_group": "P-3m1", "cell": {"a": 7.349, "c": 9.532}, "sites": [["Rb", "1a", 0, 0, 0], ["Rb", "2d", "1/3", "2/3", 0.3896], ["Cu", "1b", 0, 0, 0.5], ["Hg", "2d", "1/3", "2/3", 0.7979], ["Cl", "2d", "1/3", "2/3", 0.0544], ["Cl", "6i", 0.1554, 0.8446, 0.6634]]}}, "values": {"formation_energy_eV_per_atom": -1.408, "energy_above_hull_meV_per_atom": 72, "cohesive_energy_eV_per_atom": 2.74, "band_gap_eV": 0.59, "gap_is_direct": true, "least_direct_gap_eV": 0.59, "density_g_per_cm3": 4.1, "volume_Å3_per_atom": 29.08, "magnetic_order": "none", "formation_energy_with_spin_orbit_eV_per_atom": -1.406, "band_gap_with_spin_orbit_eV": 0.57, "least_direct_gap_with_spin_orbit_eV": 0.57, "dimensions_of_bonding": 3, "is_polar": false, "nearest_neighbours_Å": {"Hg–Cl": 2.4, "Cu–Cl": 2.47, "Rb–Cl": 3.1}, "neighbours": {"Rb1": "12 Cl (6 at 3.67 and 6 at 4.14 Å) [RbCl₁₂ icosahedron]", "Rb2": "10 Cl (1 at 3.10, 3 at 3.33 and 6 at 3.59 Å)", "Cu": "6 Cl at 2.47 Å [CuCl₆ octahedron, angles 85 to 95°]", "Hg": "4 Cl (1 at 2.40 and 3 at 2.56 Å) [HgCl₄ tetrahedron, angles 95 to 122°]", "Cl1": "1 Hg at 2.40 Å and 4 Rb (1 at 3.10 and 3 at 4.14 Å)", "Cl2": "1 Cu at 2.47 Å, 1 Hg at 2.56 Å (Cu–Cl–Hg 173°) and 4 Rb (1 at 3.33, 2 at 3.59 and 1 at 3.67 Å)"}, "shortest_distances_of_other_pairs_Å": {"Rb–Hg": 3.87}, "lowest_mixture_of_other_formulas": [{"formula": "RbCuCl3", "space_group": "I4/mcm", "share_of_atoms": 0.357, "formation_energy_eV_per_atom": -1.451, "structure_is_from": "the Materials Project"}, {"formula": "Rb4HgCl6", "space_group": "R-3c", "share_of_atoms": 0.262, "formation_energy_eV_per_atom": -1.927, "structure_is_by_analogy": true}, {"formula": "RbHgCl3", "space_group": "Pnma", "share_of_atoms": 0.238, "formation_energy_eV_per_atom": -1.474, "structure_is_by_analogy": true}, {"formula": "HgCl", "space_group": "I4/mmm", "share_of_atoms": 0.143, "formation_energy_eV_per_atom": -0.738, "structure_is_from": "the Materials Project"}], "energy_above_that_mixture_meV_per_atom": 72}, "notes_on_the_results": {"notes": ["With a gap as narrow as this crystal's, r²SCAN+rVV10 can put the wrong valley lowest, as it does in Ge.", "Through its 6 Cl, Cu shares corners with 6 Hg. Through its 4 Cl, Hg shares corners with 3 Cu. That count leaves out Rb.", "No moments survive from a start with parallel spins.", "The band gap is direct, at Γ. The valence bands are as high at L, to within 0.01 eV."], "on_the_method": {"known_error": "On compounds with a large volume per atom in our tests, it missed measured formation enthalpies by 0.06 eV per atom and volumes by 1.7% on average. Its competing phases and elements may have used any of our builds. Put on one zero, their energies agreed within 0.13 meV per atom in nine of ten, but about one magnetic run in fifty ended in another state."}}, "run_times": {"relaxation_and_ground_state": ["The learned potential PET-MAD, first guess at the structure, which DFT may not use (14 atoms): 16 s on 4 vCPUs (AMD EPYC).", "r²SCAN+rVV10 single point, 3 runs (14 atoms): from 5 s (36 k-points) to 10 s (144 k-points) on 4 vCPUs (AMD EPYC), summing to 24 s.", "r²SCAN+rVV10 relaxation, 2 runs (14 atoms): 4 s (108 k-points, 2 steps) and 9 s (48 k-points, 6 steps) on 16 vCPUs (AMD EPYC).", "r²SCAN+rVV10 single point with band energies (14 atoms, 72 k-points, bands at 38 k-points): 8 s on 16 vCPUs (Intel Xeon).", "r²SCAN+rVV10 single point with band energies (14 atoms, 72 k-points, bands at 9 k-points): 7 s on 4 vCPUs (AMD EPYC).", "r²SCAN+rVV10+SOC single point with band energies (14 atoms, 36 k-points, bands at 9 k-points): 6 s on 16 vCPUs (AMD EPYC).", "Together these used 10 vCPU-minutes."]}}